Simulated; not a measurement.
{"formula": "Ba2LaSbO6", "space_group": "Fm-3m", "property": "Mössbauer parameters", "of": {"nucleus": "121Sb"}, "method": {"name": "r²SCAN", "program": "dft", "known_error": "In our tests its isomer shifts missed 16 measured ones by 0.5 mm/s on average, and its quadrupole couplings missed 83 measured ones of various elements, three of them Sb's, by 10% in the median."}, "notes": ["The parameters are for atoms at rest. Velocities are for the γ ray of 37.13 keV.", "The isomer shift is against InSb, from the density at the nucleus by a straight line that is fitted to the measured shifts of 16 sites. In our tests that line put InSb itself at +0.47 mm/s, and not at zero. How well it ranks similar crystals hasn't been tested.", "The values leave out spin–orbit coupling.", "The remaining notes are on the crystal's structure and ground state.", "The gap in r²SCAN is typically 20 to 30% too narrow, by our tests."], "caution": "The crystal's structure or ground state is in some doubt; see the notes after the results.", "structure": {"cell": {"a": 8.667}, "sites": [["Ba", "8c", 0.25, 0.25, 0.25], ["La", "4a", 0, 0, 0], ["Sb", "4b", 0.5, 0.5, 0.5], ["O", "24e", 0.2705, 0, 0]], "relaxed_in": "r²SCAN", "starting_structure": "a calculated one from the Open Quantum Materials Database"}, "values": {"sites": {"Sb": {"isomer_shift_mm_per_s": 8.13, "quadrupole_coupling_mm_per_s": 0}}}, "ground_state": {"method": "r²SCAN", "program": "dft", "energy_above_hull_meV_per_atom": 9, "magnetic_order": "none"}, "notes_on_the_results": {"notes": ["By Löwdin's projections, Sb's valence shell holds 0.96 s and 1.81 p electrons. These counts move charge from anions to cations, so they compare only between sites with like neighbours, and to about 0.03 electron. In a few test crystals an s electron was worth about −19 mm/s of shift, and a p electron +1.", "The remaining notes are on the crystal's structure and ground state.", "The crystal lies 9 meV per atom above another structure of this formula, one from the Materials Project in space group R-3."]}, "run_times": {"this_property": ["r²SCAN single point with electric field gradients (10 atoms, 6×6×6 k-mesh): 6 s on 4 vCPUs (AMD EPYC).", "r²SCAN single point (10 atoms, 6×6×6 k-mesh): 6 s on 4 vCPUs (AMD EPYC).", "Together these used 48 vCPU-seconds."]}}